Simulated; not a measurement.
{"film": "amorphous In–Ga–Zn oxide (In:Ga:Zn = 1:1:4)", "defect": "one added H", "method": "Plane-wave PAW DFT in VASP 6.6.1, with the potentials In_d, Ga_d_GW, Zn, O and H, at 450 eV, in a periodic amorphous cell of about 72 metal atoms, made self-consistent at the one k-point (¼, ¼, ¼). Each run begins with a rough one in PBEsol, which in a charged cell gives a BRMIX warning, as it starts from neutral atoms. Every run is a single point at a structure that r²SCAN relaxed in our DFT code, in a cell that a learned potential had quenched. A defect's structure is a minimum from a search about one site. It needn't be the lowest there, nor its charge the stable one. The cell has one defect for about 100 O, and a uniform background cancels any charge. Its O are matched to the perfect film's by the least movement, which also names any vacant site, and a distance from the defect is from the nearest of that site and its H. r²SCAN and LAK are meta-GGAs, and HSE06 is a screened hybrid. A shift is a core electron's binding energy, as XPS sees it, less its element's mean in the perfect cell. An initial-state shift has no hole, and is that of the depth of r²SCAN's 1s level, for the metals too. A shift with the hole comes from the cost in total energy of taking an electron from one atom's O 1s, In 3d, Ga 2p or Zn 2p shell and out of the cell, while the valence electrons relax, without spin, and the atoms and the other core electrons are held. That cost less the 1s level's depth is set against its mean over eight O, or two atoms of that metal, drawn at random from the perfect cell, and the difference is added to the initial-state shift. A defect's cell is aligned with the perfect one on the levels of the half of the atoms that lie furthest from the defect. The atoms described are any hydroxyl's O, the nearest metal to any H on metal and, where electrons are trapped, the nearby metal or pair of metals whose spheres gain most s electrons in r²SCAN. Beside an H, those must also match the metals that hold the electrons in our DFT code. If that leaves no O or no metal, the most changed one is added, which is that within 4 Å whose 1s level the defect moves most, up or down. In, Ga and Zn count as bonded to O within 2.65, 2.35 and 2.5 Å, and to H within 2.45, 2.2 and 2.25, and H to O within 1.3.", "film's_making": "The film is modelled by 6 cubic, periodic and stoichiometric cells of 156 atoms, with no surface and no hydrogen of their own. A learned potential cooled each from a melt, at 10 K/ps from 1,900 to 700 K, at no pressure. 2 more of this film's cells were dropped for beginning to crystallise. r²SCAN relaxed the cells to zero pressure, though a cube keeps a shear stress of about 1 GPa, and aged them: it put a vacancy (neutral, and +2) or a proton at each O, or a hydride beside each metal atom, relaxed, undid that and relaxed again, and kept any form that was over 0.04 eV lower with no O–O or metal–metal bond. A wider search can still find lower ones. A sputtered or ALD film isn't made so, and its structure may differ.", "known_errors": "An initial-state shift can have the wrong sign beside a defect: in our first 450 or so defects, r²SCAN's hole added 0.4 to 1.0 eV at a hydroxyl, and took 0.3 to 1.0 eV from a metal with trapped electrons, 0.2 ± 0.1 from a hydride's metal and 0.1 ± 0.2 from an O beside a vacancy. Beside a charged defect that was alone, with no free carriers, the shifts would be roughly 0.2 eV higher for each positive charge and lower for each negative one, which can be 100% of them, and that isn't added. The few drawn atoms leave the zero of the shifts with a hole unsure by about 0.04 eV, or 8% of a shift of 0.5 eV. In five defects' cells, a cutoff of 600 eV or four k-points moved r²SCAN's shifts by at most 0.01 eV, or 2% of their mean size. Between gases, such shifts were within about 5% of those of PySCF with all electrons, though each metal had only two or three gases. No larger cell was tried, and no second code has repeated a film.", "lab_check": "Against hydroxyls' measured O 1s shifts in eight crystalline hydroxides and oxyhydroxides, r²SCAN's were 14% (0.16 eV) off on average, mostly too small, which passes our bar of 25%. LAK's and HSE06's were 12% off. In amorphous InGaZnO₄, ZnGa₂O₄ and ZnAl₂O₄, seven separations of O 1s from a metal's line, less the same in that metal's own oxide, were 92% (0.23 eV) off in r²SCAN, which misses that bar, though the sources themselves scatter by 0.1 to 0.3 eV. The shifts of metal–metal bonds in GaSe and InSe had the right sign and were 33% too small, but are too few for a test. No shift at a vacancy or a hydride was checked.", "series": "XPS shifts: added H atoms in amorphous In–Ga–Zn oxide (In:Ga:Zn = 1:1:4)", "cell": {"name": "cell 5, site 97", "atoms_with_no_defect": "In12 Ga12 Zn48 O84", "side_Å": 12.55, "film's_density_g/cm³": 5.7}, "charge": "−1", "hydrogen_is": "a hydroxyl", "atoms_within_4_Å_of_the_defect_or_described_below,_by_their_numbers_in_this_cell,_xyz_in_Å": "H 156: 0.00 0.00 0.00; O 122: -0.99 0.03 0.14; O 131: 1.60 -0.11 0.08; Zn 48: -1.04 -0.87 1.91; O 146: 0.13 2.45 -0.84; Zn 34: -1.79 1.82 -0.74; Zn 38: -2.29 -1.22 -0.75; Ga 17: 2.07 -1.55 -0.96; In 5: 2.13 1.75 -0.71; Zn 56: 2.18 -0.54 1.91; O 74: 1.35 -1.15 -2.60; O 137: 0.62 -0.83 3.00; O 97: 1.29 -3.02 -0.24; Zn 58: -0.54 -0.87 -3.18; O 145: -1.41 -2.25 -2.12; Zn 24: 0.11 3.34 0.97; O 127: -3.35 0.42 -0.95; O 81: -1.99 2.97 0.91; Zn 62: 0.17 2.41 -2.82; O 113: 0.73 2.51 2.65; Zn 41: -0.38 -3.59 -0.96; O 129: -1.72 0.52 3.33; Zn 27: 0.27 0.96 3.75; O 154: -0.74 1.03 -3.73; In 2: -2.43 -3.09 1.70", "about_this_form": ["Its H is bonded as at charge +1, and metals nearby trap the two further electrons. Except in Ga-rich films with no In, such forms nearly always lie over their site's form at +1 in HSE06, even with the Fermi level at the conduction edge.", "The film doesn't go back once this defect is undone, so its changes include a lasting rearrangement."], "atoms": [{"line": "O 1s of atom 122", "is": "a hydroxyl's O", "neighbours_(and_how_many_O_each_metal_has)": "Zn at 1.98 Å (3 O), Zn at 2.01 Å (4 O), Zn at 2.15 Å (5 O); H at 1.002 Å", "from_the_defect_Å": 1.0, "in_the_perfect_film": "Zn at 1.93 Å (4 O), Zn at 1.97 Å (4 O), Zn at 2.01 Å (5 O), Zn at 2.01 Å (4 O)", "moved_from_there_Å": 0.88, "initial-state_shift_in_r²SCAN_eV": 0.51, "of_which_the_change_from_the_perfect_film_eV": 0.98, "shift_with_the_hole_eV": {"r²SCAN": 0.87, "LAK": 0.94, "HSE06": 0.87}}, {"line": "In 3d of atom 2", "is": "a metal with a share of the trapped electrons", "neighbours": "O at 2.14, 2.22, 2.23 and 2.26 Å; nearest metal Zn at 2.63 Å", "from_the_defect_Å": 4.28, "in_the_perfect_film": "O at 2.06, 2.08, 2.15, 2.15 and 2.24 Å; nearest metal Zn at 3.00 Å", "moved_from_there_Å": 0.49, "s_electrons_gained_in_r²SCAN": 0.13, "initial-state_shift_in_r²SCAN_eV": 0.16, "of_which_the_change_from_the_perfect_film_eV": 0.23, "shift_with_the_hole_eV": {"r²SCAN": -0.34, "LAK": -0.33, "HSE06": -0.41}}, {"line": "Zn 2p of atom 48", "is": "a metal with a share of the trapped electrons", "neighbours": "O at 1.99, 1.99 and 2.10 Å; nearest metal In at 2.63 Å", "from_the_defect_Å": 2.35, "in_the_perfect_film": "O at 1.91, 1.97, 2.01 and 2.09 Å; nearest metal Zn at 2.77 Å", "moved_from_there_Å": 1.34, "s_electrons_gained_in_r²SCAN": 0.09, "initial-state_shift_in_r²SCAN_eV": 1.02, "of_which_the_change_from_the_perfect_film_eV": 0.83, "shift_with_the_hole_eV": {"r²SCAN": 0.36, "LAK": 0.3, "HSE06": 0.32}}], "other_atoms_within_4_Å": {"columns": "the atom (and its neighbours), its distance from the defect in Å, its initial-state shift in r²SCAN, and the change in that from the perfect film, in eV", "rows": ["O 131 (InGaZn, was InGaZn2) 1.60 0.12 -0.28", "O 146 (InZn3) 2.59 -0.18 0.01", "Zn 34 (5 O, was 4 O) 2.66 0.15 0.14", "Zn 38 (4 O, was 5 O) 2.70 0.42 0.65", "Ga 17 (4 O) 2.76 0.01 -0.16", "In 5 (5 O) 2.85 -0.24 -0.21", "Zn 56 (4 O) 2.94 -0.09 -0.06", "O 74 (Ga2Zn) 3.15 0.37 0.02", "O 137 (Zn4) 3.18 0.26 0.05", "O 97 (GaZn2) 3.30 -0.10 -0.09", "Zn 58 (4 O) 3.35 0.58 0.57", "O 145 (Zn4) 3.40 0.71 0.63", "Zn 24 (5 O, was 4 O) 3.48 -0.12 -0.06", "O 127 (GaZn3, was InGaZn2) 3.51 0.23 0.18", "O 81 (InZn3) 3.69 0.18 -0.05", "Zn 62 (4 O) 3.72 -0.07 -0.10", "O 113 (InZn3) 3.73 -0.13 -0.10", "Zn 41 (4 O) 3.74 0.18 0.27", "O 129 (InGaZn2, was InGaZn) 3.79 0.63 0.71", "Zn 27 (4 O) 3.88 0.18 0.23", "O 154 (Zn4) 3.94 0.30 0.10"]}, "initial-state_shifts_in_r²SCAN_of_the_cell's_83_O_other_than_a_hydroxyl's": {"mean_change_from_the_perfect_film_of_the_11_within_4_Å_eV": 0.11, "greatest_eV": {"here": 0.86, "at_the_same_sites_in_the_perfect_film": 0.85}, "number_over_+0.8_eV": {"here": 1, "at_the_same_sites_in_the_perfect_film": 1}}, "rough_addition_to_the_shifts_beside_the_defect_if_it_were_alone,_with_no_background_or_free_carriers,_as_a_point_charge_in_the_film's_calculated_static_permittivity_eV": -0.23, "mean_seconds_for_one_hole_on_16_vCPUs,_with_the_last_two_starting_from_r²SCAN's_orbitals": {"the start in PBEsol": 255, "r²SCAN": 456, "LAK": 512, "HSE06": 2763}, "run_times": ["r²SCAN ground state, with core levels and field gradients, in VASP, 2 runs (156 to 157 atoms): 485 to 602 s each on 16 vCPUs (AMD EPYC, Intel Xeon).", "single points with a core hole in r²SCAN, then LAK, then HSE06, in VASP, 3 runs (157 atoms): 3,388 to 4,373 s each on 16 vCPUs (AMD EPYC).", "LAK ground state, with core levels and field gradients, in VASP (157 atoms): 551 s on 16 vCPUs (Intel Xeon).", "HSE06 ground state, with core levels and field gradients, in VASP (157 atoms): 2,384 s on 16 vCPUs (Intel Xeon)."]}